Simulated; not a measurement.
{"material": "amorphous SiO₂/largely crystalline HfO₂ with an oxide layer of 75% Ag and 25% B", "family": "dipole layers between amorphous silica and largely crystalline hafnia", "design": {"dopant": "B", "codopant": "Ag", "share": 75}, "added_cations_1e14_per_cm2": {"Ag": 5.44, "B": 1.81}, "method": "Learned potentials made this structure. NEP89 quenched the two films, and PET-MAD relaxed them, and then, with every mass set to 25 u, melted the middle of the stack at 5000 K, held it at 3200 K for 4.5 ps, cooled it to 1400 K in 9 ps and then to 100 K, and relaxed it. r²SCAN at 500 eV (PAW, Γ point, dipole correction) then relaxed it for up to 12 steps, towards 0.12 eV/Å. Atoms tagged 0 stayed where the potentials put them, and those tagged 2 moved as one body. The undoped stacks' and crystalline oxides' values were calculated beforehand in the DFT code, with the same PAW files. A threshold shift is the vacuum step of a blank, which is the same stack with a layer of HfO₂, less this stack's.", "check_against_measurements": "This method missed its check: for six elements, differences between mean shifts were 0.32 V off, where 0.25 was allowed and predicting no change gives 0.44. That supports a large change's direction, and not its size. The other quantities are unchecked. No measured shift was compared for Ag. No measured shift was compared for B.", "limits": "There is no silicon channel, gate metal or fixed charge, and the layer was put at the interface by hand. The potentials have no explicit long-range electrostatics. PET-MAD's energies favour large dipoles more than r²SCAN's do, so it probably exaggerates differences between layers. The slab's free faces can set its gap. The melt's height is fixed by an assumed volume for each oxide, which the added thickness mostly repeats.", "note": "This is one small glass. Its step scatters from glass to glass by 0.6 to 1.2 V, depending on the layer, so only the mean of many is a prediction. A state's shares are as the DFT code divides it among the atoms, and another division would give other shares.", "zero_of_the_shifts": "The blank only adds HfO₂ to HfO₂, which should shift nothing, yet its vacuum step lies 0.26 ± 0.05 V from that of the stack with no layer, for an unknown cause. So the zero of these shifts is unsure by about that much, and those from the blank were mostly more negative than the measured ones.", "threshold_shift_of_all_cells_V": {"mean": -0.777, "standard_error": 0.094, "cells": 124, "mean_from_the_stack_with_no_layer": -0.51}, "r2SCAN": {"vacuum_step_hafnia_less_silica_eV": -1.574, "slab_gap_eV": 1.868, "highest_filled_state_shares": {"O": 0.45, "Si": 0.0, "Hf": 0.03, "Ag": 0.52, "B": 0.0}, "lowest_empty_state_shares": {"O": 0.34, "Si": 0.0, "Hf": 0.04, "Ag": 0.61, "B": 0.0}, "threshold_shift_V": -0.284, "largest_force_left_eV_per_angstrom": 0.1, "dopants": {"Ag": {"effective_coordination_number": 2.63, "oxygen_bond_angstrom": 2.262, "share_of_its_oxygens_on_Si": 0.15, "share_of_its_oxygens_on_Hf": 0.85}, "B": {"effective_coordination_number": 3.44, "oxygen_bond_angstrom": 1.419, "share_of_its_oxygens_on_Si": 0.29, "share_of_its_oxygens_on_Hf": 0.71}}, "Si_O_Si_bridges": 47, "oxygens_on_one_Si": 2, "O_O_bonds": 0}, "structure_from_the_learned_potentials": {"cell_angstrom": [10.5, 10.5, 29.0], "elements": "O O Si O Si O O O O O Si Si O O O O O O O Si O O Si O O O O O Si O O O O Si O Si O Si O O Si O O O Si O O O Si O Si Si Si Si Si O O O O O O O O O Si Si Si Si O Si O Si Hf O O O Hf Hf O O O O O O Hf Hf O O O O O O O O O O O O O O O Hf Hf O O Hf Hf O O Hf Hf O O O Hf O O Hf Hf Hf O Hf O O O O O Hf O O Hf Hf O Hf O O O O Hf Hf O O Hf Hf Ag O Ag Ag Ag B O O B Ag O Ag O O", "tags": "00010011011110000011101100110101000001010110010010111111110011111000000011221221212122212111122122222211211112222122112211212112221121111212111211111111111111", "positions_angstrom": [[3.497, 2.172, 6.467], [4.709, 10.22, 8.794], [0.591, 2.062, 8.829], [7.487, 2.582, 9.492], [2.102, 1.363, 6.477], [1.678, 7.81, 5.369], [0.615, 2.127, 10.448], [3.292, 3.788, 11.965], [9.574, 1.588, 8.485], [8.562, 0.444, 10.676], [6.964, 4.019, 9.921], [9.48, 5.179, 11.558], [5.656, 3.818, 10.844], [1.025, 2.388, 5.811], [9.637, 4.157, 6.56], [4.038, 8.484, 6.021], [7.383, 0.137, 8.436], [5.687, 0.768, 6.627], [4.779, 7.817, 11.04], [4.458, 4.728, 11.402], [10.303, 5.929, 10.368], [10.448, 8.305, 9.102], [4.618, 1.024, 9.776], [8.088, 4.683, 10.879], [1.365, 6.654, 7.749], [8.922, 6.267, 8.18], [8.306, 7.634, 10.47], [2.331, 7.824, 10.028], [2.509, 8.99, 6.127], [8.884, 9.196, 12.556], [2.26, 10.498, 5.602], [3.295, 1.388, 10.657], [4.19, 7.248, 8.397], [8.236, 1.189, 9.304], [9.948, 6.637, 5.834], [6.011, 10.142, 7.768], [7.526, 5.428, 6.14], [3.804, 7.153, 9.943], [5.747, 3.474, 6.541], [4.93, 9.775, 12.963], [4.978, 2.168, 7.081], [9.128, 6.403, 12.617], [10.286, 3.913, 12.215], [4.911, 2.234, 8.724], [9.001, 5.64, 6.688], [6.788, 7.655, 12.725], [5.216, 6.1, 6.501], [1.629, 1.094, 8.025], [0.312, 2.355, 12.027], [0.963, 3.523, 8.188], [5.216, 7.316, 12.541], [9.473, 7.047, 9.486], [5.628, 0.63, 12.526], [3.214, 2.186, 12.087], [8.282, 7.743, 12.115], [3.747, 5.572, 10.238], [5.05, 5.688, 12.549], [1.742, 2.008, 12.757], [6.573, 4.87, 8.594], [2.074, 9.091, 7.679], [7.189, 0.748, 12.992], [5.75, 0.779, 10.906], [9.764, 1.323, 12.713], [4.517, 1.775, 12.994], [8.59, 0.281, 12.274], [6.244, 4.941, 6.987], [4.938, 7.596, 7.029], [1.471, 7.997, 8.675], [6.199, 8.6, 7.301], [1.042, 6.544, 6.15], [1.518, 5.007, 5.867], [0.704, 3.779, 6.586], [10.161, 9.145, 19.57], [1.426, 2.838, 19.53], [6.432, 6.534, 21.816], [9.932, 4.011, 21.626], [6.243, 3.86, 19.433], [8.182, 5.418, 22.108], [8.178, 9.298, 23.562], [1.212, 10.443, 19.949], [6.432, 4.009, 21.624], [10.084, 4.878, 17.919], [2.931, 6.533, 21.818], [9.851, 6.931, 16.636], [4.681, 5.419, 22.108], [1.18, 0.171, 22.094], [8.185, 6.859, 23.628], [9.762, 10.039, 17.808], [9.931, 1.29, 21.808], [6.39, 10.1, 17.734], [6.621, 1.97, 18.773], [3.068, 9.672, 14.595], [4.716, 5.128, 20.007], [4.679, 9.299, 23.566], [4.682, 6.858, 23.631], [1.353, 7.923, 19.789], [6.429, 9.262, 21.612], [4.68, 4.045, 23.577], [9.932, 6.536, 21.806], [4.679, 1.603, 23.623], [9.932, 9.265, 21.61], [6.432, 8.008, 23.199], [6.623, 8.296, 16.222], [4.69, 10.464, 19.89], [2.931, 9.259, 21.612], [8.322, 6.034, 18.062], [10.145, 3.764, 19.578], [8.454, 8.483, 15.509], [8.18, 4.952, 19.916], [1.18, 5.419, 22.107], [9.932, 8.007, 23.193], [1.182, 4.045, 23.579], [1.181, 1.602, 23.625], [1.15, 5.322, 19.997], [2.931, 8.008, 23.199], [2.93, 1.286, 21.807], [0.341, 8.564, 15.197], [4.872, 1.199, 17.862], [9.931, 2.752, 23.206], [6.431, 2.752, 23.204], [4.296, 2.87, 18.876], [1.795, 9.776, 16.044], [8.18, 4.045, 23.58], [2.482, 5.318, 17.766], [2.93, 4.009, 21.623], [3.192, 10.481, 17.642], [1.145, 1.134, 15.776], [4.68, 0.17, 22.092], [1.176, 6.858, 23.628], [6.431, 1.286, 21.81], [8.191, 0.705, 18.259], [2.923, 4.205, 19.474], [8.181, 1.603, 23.627], [2.872, 9.225, 19.305], [5.31, 9.338, 15.271], [4.458, 7.968, 19.192], [6.826, 4.716, 17.79], [1.18, 9.298, 23.565], [0.91, 6.626, 18.27], [8.181, 0.172, 22.093], [9.561, 7.271, 19.141], [6.057, 6.5, 15.836], [6.094, 8.95, 19.508], [2.931, 2.752, 23.202], [3.128, 1.922, 15.327], [8.163, 10.144, 19.931], [4.175, 6.338, 16.852], [2.08, 7.313, 14.337], [5.602, 4.245, 15.774], [4.388, 9.201, 14.2], [1.96, 8.242, 17.457], [5.063, 2.179, 16.199], [9.707, 8.005, 15.775], [1.149, 1.642, 17.825], [7.088, 7.675, 18.221], [1.436, 3.862, 16.336], [4.22, 7.748, 13.757], [9.223, 2.243, 18.79]]}, "structure_after_r2SCAN": {"cell_angstrom": [10.5, 10.5, 29.0], "elements": "O O Si O Si O O O O O Si Si O O O O O O O Si O O Si O O O O O Si O O O O Si O Si O Si O O Si O O O Si O O O Si O Si Si Si Si Si O O O O O O O O O Si Si Si Si O Si O Si Hf O O O Hf Hf O O O O O O Hf Hf O O O O O O O O O O O O O O O Hf Hf O O Hf Hf O O Hf Hf O O O Hf O O Hf Hf Hf O Hf O O O O O Hf O O Hf Hf O Hf O O O O Hf Hf O O Hf Hf Ag O Ag Ag Ag B O O B Ag O Ag O O", "tags": "00010011011110000011101100110101000001010110010010111111110011111000000011221221212122212111122122222211211112222122112211212112221121111212111211111111111111", "positions_angstrom": [[3.497, 2.172, 6.467], [4.709, 10.22, 8.794], [0.591, 2.062, 8.829], [7.487, 2.58, 9.504], [2.102, 1.363, 6.477], [1.678, 7.81, 5.369], [0.645, 2.115, 10.441], [3.327, 3.765, 11.977], [9.574, 1.588, 8.485], [8.598, 0.437, 10.663], [6.981, 4.027, 9.924], [9.521, 5.17, 11.536], [5.677, 3.848, 10.853], [1.025, 2.388, 5.811], [9.637, 4.157, 6.56], [4.038, 8.484, 6.021], [7.383, 0.137, 8.436], [5.687, 0.768, 6.627], [4.768, 7.81, 11.073], [4.462, 4.738, 11.409], [10.335, 5.914, 10.337], [10.448, 8.305, 9.102], [4.635, 1.021, 9.778], [8.119, 4.689, 10.864], [1.365, 6.654, 7.749], [8.922, 6.267, 8.18], [8.331, 7.625, 10.457], [2.337, 7.831, 10.023], [2.509, 8.99, 6.127], [8.903, 9.195, 12.548], [2.26, 10.498, 5.602], [3.322, 1.369, 10.671], [4.19, 7.248, 8.397], [8.236, 1.189, 9.304], [9.948, 6.637, 5.834], [6.011, 10.142, 7.768], [7.526, 5.428, 6.14], [3.808, 7.157, 9.951], [5.747, 3.474, 6.541], [5.118, 9.755, 12.991], [4.978, 2.168, 7.081], [9.196, 6.399, 12.592], [10.315, 3.897, 12.189], [4.911, 2.234, 8.724], [9.001, 5.64, 6.688], [6.853, 7.584, 12.684], [5.216, 6.1, 6.501], [1.629, 1.094, 8.025], [0.357, 2.343, 12.02], [0.963, 3.523, 8.188], [5.272, 7.311, 12.558], [9.492, 7.038, 9.476], [5.707, 0.64, 12.513], [3.246, 2.166, 12.102], [8.336, 7.728, 12.094], [3.737, 5.576, 10.246], [5.022, 5.695, 12.571], [1.775, 1.993, 12.757], [6.573, 4.87, 8.594], [2.074, 9.091, 7.679], [7.263, 0.824, 12.961], [5.782, 0.774, 10.891], [9.823, 1.301, 12.71], [4.563, 1.749, 12.991], [8.638, 0.283, 12.258], [6.244, 4.941, 6.987], [4.938, 7.596, 7.029], [1.471, 7.997, 8.675], [6.199, 8.6, 7.301], [1.042, 6.544, 6.15], [1.518, 5.007, 5.867], [0.704, 3.779, 6.586], [10.816, 9.213, 19.569], [2.064, 2.93, 19.718], [7.091, 6.599, 21.816], [10.591, 4.076, 21.627], [6.895, 3.913, 19.427], [8.84, 5.483, 22.109], [8.836, 9.362, 23.562], [1.862, 10.506, 19.957], [7.09, 4.074, 21.625], [10.717, 4.951, 17.909], [3.59, 6.598, 21.818], [10.332, 6.993, 16.574], [5.34, 5.484, 22.108], [1.839, 0.236, 22.094], [8.843, 6.924, 23.629], [10.466, 10.148, 17.788], [10.589, 1.355, 21.808], [7.006, 10.15, 17.729], [7.26, 2.016, 18.772], [3.442, 9.758, 14.765], [5.362, 5.175, 20.008], [5.338, 9.363, 23.566], [5.34, 6.923, 23.632], [2.001, 7.978, 19.817], [7.087, 9.327, 21.613], [5.338, 4.11, 23.578], [10.59, 6.601, 21.807], [5.338, 1.668, 23.623], [10.59, 9.33, 21.611], [7.091, 8.073, 23.199], [7.079, 8.368, 16.246], [5.342, 10.53, 19.898], [3.59, 9.324, 21.612], [8.931, 6.119, 18.025], [10.776, 3.838, 19.586], [8.9, 8.621, 15.558], [8.826, 5.029, 19.911], [1.839, 5.484, 22.107], [10.59, 8.071, 23.194], [1.841, 4.11, 23.579], [1.839, 1.667, 23.625], [1.79, 5.409, 19.991], [3.59, 8.073, 23.199], [3.589, 1.35, 21.807], [0.764, 8.75, 15.265], [5.5, 1.248, 17.855], [10.59, 2.817, 23.206], [7.09, 2.816, 23.205], [4.935, 2.947, 18.827], [2.165, 9.961, 16.171], [8.838, 4.109, 23.581], [3.071, 5.355, 17.756], [3.588, 4.074, 21.623], [3.779, 10.57, 17.685], [1.714, 1.408, 15.899], [5.338, 0.234, 22.093], [1.835, 6.922, 23.629], [7.089, 1.351, 21.81], [8.837, 0.772, 18.239], [3.571, 4.272, 19.468], [8.839, 1.668, 23.627], [3.515, 9.281, 19.318], [5.714, 9.314, 15.271], [5.097, 8.039, 19.2], [7.482, 4.745, 17.782], [1.838, 9.362, 23.565], [1.541, 6.688, 18.285], [8.84, 0.237, 22.093], [10.203, 7.358, 19.105], [6.635, 6.54, 15.864], [6.733, 9.016, 19.518], [3.59, 2.816, 23.203], [3.757, 2.078, 15.443], [8.826, 10.212, 19.908], [4.748, 6.235, 16.778], [2.39, 7.308, 14.593], [6.295, 4.23, 15.759], [4.69, 9.217, 14.29], [2.477, 8.361, 17.481], [5.78, 2.145, 16.163], [10.154, 8.13, 15.8], [1.942, 1.723, 18.032], [7.683, 7.722, 18.235], [1.73, 3.815, 16.358], [4.434, 7.762, 13.873], [9.856, 2.3, 18.826]]}, "run_times": ["melt and quench of 2 cells with the learned potential PET-MAD, 64 runs (158 atoms): 3,214 to 6,331 s each on 4 vCPUs (AMD EPYC, Intel Xeon).", "r²SCAN relaxation, 126 runs (158 atoms): 135 to 856 s each on 16 vCPUs (AMD EPYC, Intel Xeon).", "HSE06 single point, 4 runs (158 atoms): 378 to 540 s each on 16 vCPUs (AMD EPYC)."]}